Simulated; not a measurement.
{"formula": "Mg3Pt3In2", "space_group": "P6_3/mcm", "property": "optical response and colour of a metal", "method": {"name": "r²SCAN", "program": "dft", "known_error": "In our tests on 21 metals, its reflectance near 633 nm missed the measured one by 4 percentage points in the median, but by 19 to 28 in copper, TiN and AuAl₂, and in an earlier test by 38 in VN."}, "notes": ["The spectrum is that of independent particles, without local fields or spin–orbit coupling. The free electrons' damping isn't calculated, but taken as 0.1 eV. The transitions between bands are smeared by 0.1 eV, and their lifetimes, which would smooth peaks and dips, are left out.", "A reflectance is a flat surface's at normal incidence, and the colour is that of its mirror reflection in daylight. They and ε are means over polarisations. The film is free-standing and has that mean ε, and the sunlight is AM1.5G. The sphere is far smaller than the wavelength, and a value for a range is a mean over photon energy.", "The lowest plasmon is taken as the first energy at which ε₁ rises through zero with an ε₂ under 2, or under 5 if that zero is sharp. The strongest peak of energy loss can lie far higher. Over 8 eV ε₁ often grazes zero, so the plasmon can be many eV wide, and another zero could have counted. Its energy hasn't been tested against measurement."], "structure": {"cell": {"a": 7.859, "c": 5.62}, "sites": [["Mg", "6g", 0.2572, 0, 0.25], ["Pt", "6g", 0.6155, 0, 0.25], ["In", "4d", "1/3", "2/3", 0]], "relaxed_in": "r²SCAN", "starting_structure": "a calculated one from the Alexandria database"}, "values": {"unscreened_plasma_energy_of_free_electrons_eV": 4.88, "polarisation_of_plasmon_and_onset": "none, as they are those of the mean ε", "lowest_plasmon_eV": 11.56, "interband_onset_eV": null, "reflectance_percent": {"450 nm": 60, "550 nm": 70, "633 nm": 77, "650 nm": 77}, "permittivity_at_633_nm": {"ε1": -16, "ε2": 12}, "interband_ε2": {"0.5 eV": 131, "0.75 eV": 72, "1 eV": 44, "1.25 eV": 36, "1.5 eV": 23, "2 eV": 11, "3 eV": 7.8, "5 eV": 4.6}, "plasmonic_quality_−ε1/ε2_at_633_nm": 1.4, "colour_CIELAB": {"L*": 87, "a*": 2, "b*": 10, "C*": 10}, "sunlight_absorbed_by_an_opaque_piece_percent": 25, "daylight_through_a_10_nm_film_percent": 34, "width_of_hyperbolic_range_eV": 0.0, "absorption_of_a_small_sphere_in_water_um2_per_um3": {"400 to 700 nm": 24, "700 to 1350 nm": 2.7}, "mean_interband_ε2_from_800_to_2500_nm": 55}, "ground_state": {"method": "r²SCAN", "program": "dft", "energy_above_hull_meV_per_atom": 121, "magnetic_order": "none"}, "notes_on_the_results": {"notes": ["With the transitions between bands, the lowest plasmon lies at 11.56 eV, where the mean ε₁ rises through zero and ε₂, with the free electrons' part, is 1.6.", "The mean ε₂ of the transitions between bands is already over 1 at 0.3 eV, the lowest energy that is looked at, so no onset is given. A clear window, in which it stays under 1 just above the plasmon, is looked for only where the plasmon lies under 5 eV.", "At 633 nm, depending on the polarisation, it reflects 75% across c and 80% along c, a contrast of 4 points by the unrounded values.", "The absorption of a small sphere of it in water has no strong, clear peak between 0.5 and 5 eV, but rises to 100 μm² per μm³ by 5 eV. The sphere's plasmon needs ε₁ near −3.5 and a small ε₂.", "From 7.67 eV to 8 eV, the highest that is looked at, ε₁ is negative for one polarisation and positive for another, and that is the widest of several such stretches. But to count as hyperbolic it has to be larger in size than ε₂ in both, and no such range is 0.05 eV wide. Within that stretch it comes nearest at 7.88 eV, where ε is 0.29 + 3.1i across c and −0.98 + 3.4i along c."]}, "run_times": {"this_property": ["r²SCAN single point with independent-particle optics (16 atoms, 288 k-points, 230 bands, k·p interpolation between the k-points): 5.0 min on 4 vCPUs (Intel Xeon)."]}}